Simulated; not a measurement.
{"material": "TiAl(101) on W-ended W₂B(001) (CuAl₂ structure)", "family": "metal films on ceramics with which they would react", "design": {"metal": "TiAl(101)", "substrate": "W2B(001):W"}, "interface": "TiAl(101) on W-ended W₂B(001) (CuAl₂ structure)", "metal_structure": "L1₀", "model": "A clean film on a clean face, at 0 K. It is strained to a common cell with at least six of its atoms to a layer, and never to a smaller one or a multiple of that, even where the two lattices match, so it usually meets the face at many different sites. The work of adhesion is the work to part them, or twice the metal's surface energy if that is less. The contact angle follows from it by the Young–Dupré equation.", "method": "r²SCAN+rVV10 with PAW at 450 eV, in the DFT code. The learned potential PET-MAD searched for the face's reconstruction and the film's placing, and DFT relaxed the lowest that it found, with the ceramic's lower half held and the film's outer layers rigid. There is no dipole correction. Each material's crystal and surface energy, and an insulator's band edges, were calculated once beforehand, and aren't among this design's timed runs.", "check_against_measurements": {"summary": "This method failed its check. On 45 pairs that would react, changes in the work of adhesion were 1.3 J/m² from those of liquid drops, mostly read at second hand, where 0.45 was allowed and predicting none gives 0.94. Under half of the large changes had the right sign. The drops' works were divided by 0.78, for temperature. A real drop lies on the products of its reaction, while this film lies on the unreacted crystal. The angle was not scored, and the height and any barrier are unchecked.", "properties": {}}, "warnings": ["This face's ending names its highest atoms, or an ionic crystal's highest cation, which needn't make up its whole outer plane.", "The film is perfectly ordered, and none of its elements is let gather at a face. Its contact angle is only formal."], "work_of_adhesion_J_per_m2": 4.09, "work_to_part_J_per_m2": 5.04, "work_to_part_before_sides_relax_J_per_m2": 5.46, "work_to_part_by_PET_MAD_J_per_m2": 4.79, "given_back_as_sides_relax_J_per_m2": {"film": 0.29, "ceramic": 0.13}, "contact_angle_degrees": 0, "metal_surface_energy_J_per_m2": 2.05, "ceramic_surface_energy_mean_of_both_faces_J_per_m2": 3.58, "first_layer_above_highest_ceramic_atom_angstrom": 2.17, "first_layer_to_nearest_ceramic_atom": {"Al–W": {"least_angstrom": 2.58, "mean_angstrom": 2.66, "film_atoms": 7, "film_atoms_near_the_least": 7, "near_means_within_angstrom": 0.35}, "Al–B": {"least_angstrom": 2.98, "mean_angstrom": 3.63, "film_atoms": 7, "film_atoms_near_the_least": 2, "near_means_within_angstrom": 0.35}, "Ti–W": {"least_angstrom": 2.63, "mean_angstrom": 2.64, "film_atoms": 7, "film_atoms_near_the_least": 7, "near_means_within_angstrom": 0.35}, "Ti–B": {"least_angstrom": 3.36, "mean_angstrom": 3.85, "film_atoms": 7, "film_atoms_near_the_least": 3, "near_means_within_angstrom": 0.35}}, "in_the_top_angstrom_of_a_cell_of_the_bare_face": "4 W and 1 B", "area_angstrom2": 92.4, "film_principal_strains": [0.0248, -0.0691], "angle_as_laid_between_film_shortest_in_plane_bond_and_face_shortest_repeat_degrees": 33.7, "k_mesh": [5, 2, 1], "crystals": ["W₂B is indexed in I4/mcm, with a = 5.551 Å, c = 4.748 Å, as DFT relaxed it. It started from the Crystallography Open Database's entry 1511333, which PET-MAD relaxed first.", "TiAl is indexed in P4/mmm, with a = 2.806 Å, c = 4.057 Å, as DFT relaxed it. It started from the Materials Project's entry mp-1953, which PET-MAD relaxed first."], "structure_relaxed_by_PET_MAD": {"cell_angstrom": [[5.551, 0.0, 0.0], [0.0, 16.652, 0.0], [0.0, 0.0, 28.104]], "elements": ["W", "W", "W", "W", "W", "W", "W", "W", "W", "W", "W", "W", "B", "B", "B", "B", "B", "B", "W", "W", "W", "W", "W", "W", "W", "W", "W", "W", "W", "W", "B", "B", "B", "B", "B", "B", "W", "W", "W", "W", "W", "W", "W", "W", "W", "W", "W", "W", "B", "B", "B", "B", "B", "B", "W", "W", "W", "W", "W", "W", "W", "W", "W", "W", "W", "W", "B", "B", "B", "B", "B", "B", "Ti", "Ti", "Ti", "Ti", "Ti", "Ti", "Ti", "Al", "Al", "Al", "Al", "Al", "Al", "Al", "Ti", "Ti", "Ti", "Ti", "Ti", "Ti", "Ti", "Al", "Al", "Al", "Al", "Al", "Al", "Al", "Ti", "Ti", "Ti", "Ti", "Ti", "Ti", "Ti", "Al", "Al", "Al", "Al", "Al", "Al", "Al", "Ti", "Ti", "Ti", "Ti", "Ti", "Ti", "Ti", "Al", "Al", "Al", "Al", "Al", "Al", "Al"], "positions_angstrom": [[4.559, 14.827, 13.328], [4.677, 3.757, 13.31], [4.569, 9.36, 13.345], [0.945, 12.958, 13.342], [0.942, 1.766, 13.38], [0.959, 7.348, 13.35], [1.884, 15.688, 13.318], [1.743, 4.624, 13.318], [1.823, 10.08, 13.321], [3.789, 12.062, 13.329], [3.748, 0.97, 13.402], [3.692, 6.505, 13.308], [2.772, 13.86, 12.172], [2.783, 2.783, 12.294], [2.78, 8.315, 12.17], [0.003, 16.64, 12.211], [-0.02, 5.572, 12.124], [0.025, 11.112, 12.146], [1.859, 12.036, 10.981], [1.836, 0.956, 10.992], [1.827, 6.488, 10.986], [3.708, 15.723, 10.976], [3.687, 4.6, 10.976], [3.717, 10.167, 10.982], [4.619, 12.945, 10.979], [4.591, 1.836, 11.0], [4.608, 7.397, 10.984], [0.936, 14.822, 10.973], [0.939, 3.694, 10.973], [0.936, 9.256, 10.992], [0.002, 0.01, 9.808], [-0.009, 5.544, 9.818], [0.007, 11.102, 9.814], [2.775, 13.879, 9.804], [2.777, 2.768, 9.774], [2.773, 8.325, 9.803], [4.608, 14.82, 8.586], [4.608, 3.718, 8.586], [4.608, 9.269, 8.586], [0.943, 12.934, 8.586], [0.943, 1.833, 8.586], [0.943, 7.384, 8.586], [1.833, 15.71, 8.586], [1.833, 4.608, 8.586], [1.833, 10.159, 8.586], [3.718, 12.044, 8.586], [3.718, 0.943, 8.586], [3.718, 6.494, 8.586], [2.775, 13.877, 7.439], [2.775, 2.775, 7.439], [2.775, 8.326, 7.439], [0.0, 0.0, 7.448], [0.0, 5.551, 7.448], [0.0, 11.102, 7.448], [1.818, 12.063, 6.24], [1.818, 0.961, 6.24], [1.818, 6.512, 6.24], [3.733, 15.691, 6.24], [3.733, 4.589, 6.24], [3.733, 10.14, 6.24], [4.59, 12.92, 6.24], [4.59, 1.819, 6.24], [4.59, 7.369, 6.24], [0.961, 14.834, 6.24], [0.961, 3.732, 6.24], [0.961, 9.283, 6.24], [0.0, 16.652, 5.51], [0.0, 5.55, 5.51], [0.0, 11.101, 5.51], [2.776, 13.877, 5.5], [2.776, 2.775, 5.5], [2.776, 8.326, 5.5], [3.27, 3.641, 15.567], [4.85, 1.436, 15.762], [1.918, 5.99, 15.669], [3.203, 10.836, 15.647], [5.693, 8.467, 15.617], [2.15, 13.356, 15.66], [0.616, 15.626, 15.635], [2.089, 1.216, 15.67], [3.446, 15.698, 15.607], [6.136, 3.656, 15.588], [2.885, 8.308, 15.241], [4.772, 5.926, 15.597], [0.335, 11.044, 15.249], [4.824, 13.268, 15.564], [6.241, 2.123, 18.003], [2.197, 16.393, 17.977], [4.704, 4.487, 17.937], [1.549, 9.291, 17.909], [3.158, 6.906, 17.925], [5.4, 11.656, 17.882], [3.756, 14.056, 17.975], [3.448, 2.128, 18.0], [4.977, 16.413, 18.004], [1.93, 4.497, 17.99], [4.304, 9.291, 17.914], [5.928, 6.879, 17.948], [2.599, 11.725, 18.069], [0.971, 14.057, 18.015], [2.051, 2.927, 20.296], [3.637, 17.201, 20.296], [6.016, 5.306, 20.296], [2.844, 10.064, 20.296], [4.43, 7.685, 20.296], [1.258, 12.443, 20.296], [5.223, 14.822, 20.296], [4.827, 2.927, 20.296], [6.412, 17.201, 20.296], [3.241, 5.306, 20.296], [5.62, 10.064, 20.296], [1.655, 7.685, 20.296], [4.034, 12.443, 20.296], [2.448, 14.822, 20.296], [3.334, 3.697, 22.604], [4.92, 1.318, 22.604], [1.748, 6.076, 22.604], [4.127, 10.834, 22.604], [5.713, 8.455, 22.604], [2.541, 13.213, 22.604], [6.506, 15.592, 22.604], [2.145, 1.318, 22.604], [3.731, 15.592, 22.604], [6.11, 3.697, 22.604], [2.938, 8.455, 22.604], [4.524, 6.076, 22.604], [1.352, 10.834, 22.604], [5.317, 13.213, 22.604]]}, "structure_relaxed_by_DFT": {"cell_angstrom": [[5.551, 0.0, 0.0], [0.0, 16.652, 0.0], [0.0, 0.0, 28.104]], "elements": ["W", "W", "W", "W", "W", "W", "W", "W", "W", "W", "W", "W", "B", "B", "B", "B", "B", "B", "W", "W", "W", "W", "W", "W", "W", "W", "W", "W", "W", "W", "B", "B", "B", "B", "B", "B", "W", "W", "W", "W", "W", "W", "W", "W", "W", "W", "W", "W", "B", "B", "B", "B", "B", "B", "W", "W", "W", "W", "W", "W", "W", "W", "W", "W", "W", "W", "B", "B", "B", "B", "B", "B", "Ti", "Ti", "Ti", "Ti", "Ti", "Ti", "Ti", "Al", "Al", "Al", "Al", "Al", "Al", "Al", "Ti", "Ti", "Ti", "Ti", "Ti", "Ti", "Ti", "Al", "Al", "Al", "Al", "Al", "Al", "Al", "Ti", "Ti", "Ti", "Ti", "Ti", "Ti", "Ti", "Al", "Al", "Al", "Al", "Al", "Al", "Al", "Ti", "Ti", "Ti", "Ti", "Ti", "Ti", "Ti", "Al", "Al", "Al", "Al", "Al", "Al", "Al"], "positions_angstrom": [[4.542, 14.838, 13.319], [4.686, 3.753, 13.284], [4.586, 9.353, 13.347], [0.927, 12.964, 13.297], [0.941, 1.77, 13.358], [0.946, 7.317, 13.348], [1.864, 15.672, 13.305], [1.739, 4.643, 13.323], [1.835, 10.1, 13.304], [3.785, 12.056, 13.321], [3.735, 0.979, 13.37], [3.696, 6.51, 13.298], [2.761, 13.859, 12.144], [2.787, 2.796, 12.287], [2.771, 8.318, 12.216], [-0.001, 16.64, 12.187], [-0.017, 5.568, 12.086], [0.02, 11.112, 12.166], [1.848, 12.031, 10.97], [1.832, 0.968, 10.984], [1.831, 6.506, 10.961], [3.716, 15.712, 10.964], [3.681, 4.594, 10.97], [3.73, 10.153, 10.968], [4.613, 12.935, 10.964], [4.597, 1.831, 10.981], [4.59, 7.399, 10.97], [0.927, 14.835, 10.955], [0.958, 3.697, 10.967], [0.953, 9.265, 10.973], [0.0, 0.012, 9.795], [-0.015, 5.545, 9.833], [0.008, 11.101, 9.798], [2.768, 13.877, 9.806], [2.782, 2.768, 9.769], [2.775, 8.331, 9.775], [4.608, 14.82, 8.586], [4.608, 3.718, 8.586], [4.608, 9.269, 8.586], [0.943, 12.934, 8.586], [0.943, 1.833, 8.586], [0.943, 7.384, 8.586], [1.833, 15.71, 8.586], [1.833, 4.608, 8.586], [1.833, 10.159, 8.586], [3.718, 12.044, 8.586], [3.718, 0.943, 8.586], [3.718, 6.494, 8.586], [2.775, 13.877, 7.439], [2.775, 2.775, 7.439], [2.775, 8.326, 7.439], [0.0, 0.0, 7.448], [0.0, 5.551, 7.448], [0.0, 11.102, 7.448], [1.818, 12.063, 6.24], [1.818, 0.961, 6.24], [1.818, 6.512, 6.24], [3.733, 15.691, 6.24], [3.733, 4.589, 6.24], [3.733, 10.14, 6.24], [4.59, 12.92, 6.24], [4.59, 1.819, 6.24], [4.59, 7.369, 6.24], [0.961, 14.834, 6.24], [0.961, 3.732, 6.24], [0.961, 9.283, 6.24], [0.0, 16.652, 5.51], [0.0, 5.55, 5.51], [0.0, 11.101, 5.51], [2.776, 13.877, 5.5], [2.776, 2.775, 5.5], [2.776, 8.326, 5.5], [3.31, 3.565, 15.516], [4.872, 1.352, 15.723], [2.003, 5.954, 15.623], [3.34, 10.815, 15.613], [5.621, 8.425, 15.597], [2.181, 13.31, 15.591], [0.628, 15.584, 15.626], [2.095, 1.181, 15.643], [3.449, 15.656, 15.591], [6.175, 3.6, 15.576], [2.828, 8.324, 15.197], [4.851, 5.841, 15.502], [0.447, 11.014, 15.276], [4.865, 13.227, 15.536], [6.28, 2.109, 17.975], [2.247, 16.382, 17.945], [4.739, 4.478, 17.902], [1.546, 9.283, 17.87], [3.204, 6.897, 17.891], [5.408, 11.668, 17.872], [3.806, 14.046, 17.945], [3.486, 2.12, 17.963], [5.026, 16.402, 17.984], [1.974, 4.48, 17.946], [4.311, 9.295, 17.893], [5.978, 6.852, 17.899], [2.608, 11.716, 18.011], [1.024, 14.04, 17.978], [2.108, 2.924, 20.248], [3.694, 17.197, 20.248], [6.073, 5.303, 20.248], [2.901, 10.061, 20.248], [4.487, 7.682, 20.248], [1.315, 12.44, 20.248], [5.28, 14.818, 20.248], [4.883, 2.924, 20.248], [6.469, 17.197, 20.248], [3.297, 5.303, 20.248], [5.676, 10.061, 20.248], [1.711, 7.682, 20.248], [4.09, 12.44, 20.248], [2.504, 14.818, 20.248], [3.391, 3.694, 22.556], [4.977, 1.315, 22.556], [1.805, 6.073, 22.556], [4.184, 10.83, 22.556], [5.77, 8.452, 22.556], [2.598, 13.209, 22.556], [6.563, 15.588, 22.556], [2.202, 1.315, 22.556], [3.787, 15.588, 22.556], [6.166, 3.694, 22.556], [2.994, 8.452, 22.556], [4.58, 6.073, 22.556], [1.408, 10.83, 22.556], [5.373, 13.209, 22.556]]}, "work_of_adhesion_is_capped": "The calculated work to part is larger than the metal's own work of cohesion, so the work of adhesion is the latter. The work to part is the interface's, and a margin of under about 0.1 J/m² doesn't settle which would break first.", "notes_on_the_results": {"warnings": ["By PET-MAD's energies of known phases, these two would react, by 0.13 eV an atom. This is their contact before any new phase has grown."]}, "run_times": ["search of a film's placings with PET-MAD (128 atoms): 170 s on 16 vCPUs (AMD EPYC).", "r²SCAN+rVV10 relaxation of a slab, 5 runs (56 to 128 atoms): 67 to 686 s each on 16 vCPUs (Intel Xeon)."]}